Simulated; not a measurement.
{"formula": "MgS", "space_group": "R3m", "property": "band gap under pressure", "method": {"name": "r²SCAN, from cells of slightly less and more volume with the shape and atoms relaxed, at 0 K", "program": "dft", "known_error": "In our tests of r²SCAN on nine mostly stiff crystals without moments, the gap's dE/d ln V was on average 1.0 eV from the measured one and its dE/dP 7 meV per GPa, though a soft crystal's error per GPa can be many times that."}, "notes": ["The remaining notes are on the crystal's structure and ground state.", "The gap in r²SCAN is typically 20 to 30% too narrow, by our tests."], "values": {"gap_slope_with_pressure_meV_per_GPa": 85.9, "gap_slope_with_log_volume_eV": -5.14, "least_direct_gap_slope_with_log_volume_eV": -5.14, "hydrostatic_bulk_modulus_GPa": 59.8}, "measured": ["Measured on MgS (Fm-3m): bulk modulus 78.9 GPa (powder, high-pressure equation of state).", "Measured on MgS (Fm-3m): bulk modulus 78.9 GPa."], "structure": {"cell": {"a": 4.022, "c": 48.572}, "sites": [["Mg", "3a", 0, 0, 0], ["Mg", "3a", 0, 0, 0.1332], ["Mg", "3a", 0, 0, 0.2663], ["Mg", "3a", 0, 0, 0.3999], ["Mg", "3a", 0, 0, 0.5331], ["S", "3a", 0, 0, 0.0505], ["S", "3a", 0, 0, 0.1837], ["S", "3a", 0, 0, 0.317], ["S", "3a", 0, 0, 0.4505], ["S", "3a", 0, 0, 0.5836]], "relaxed_in": "r²SCAN", "starting_structure": "a calculated one from the Alexandria database"}, "ground_state": {"method": "r²SCAN", "program": "dft", "energy_above_hull_meV_per_atom": 24, "band_gap_eV": 4.15, "magnetic_order": "none"}, "notes_on_the_results": {"notes": ["With 2% less and more volume (steps of 0.02 in ln V), and the shape and atoms relaxed, the pressure changes by +1.24 and −1.15 GPa, which is a bulk modulus of 59.8 GPa. Each 1% of volume changes a by 0.32% and c by 0.36%.", "The r²SCAN gap changes by +103 meV when squeezed and by −102 meV when stretched, so dE/d ln V is −5.14 eV and dE/dP is 85.9 meV per GPa.", "The gap stays direct, so the least direct gap has nearly the same slope.", "The remaining notes are on the crystal's structure and ground state.", "The crystal lies 24 meV per atom above another structure of this formula, a measured one (COD 9008672) in space group Fm-3m."]}, "run_times": {"this_property": ["r²SCAN relaxation in a fixed cell, 5 runs (10 atoms, 196 k-points): from 7 s (2 steps) to 10 s (4 steps) on 16 vCPUs (AMD EPYC), summing to 41 s.", "r²SCAN single point with band energies, 3 runs (10 atoms, 49 k-points, bands at 25 k-points): 8 to 10 s each on 4 vCPUs (AMD EPYC), summing to 27 s.", "Together these used 13 vCPU-minutes."]}}